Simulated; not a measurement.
{"material": "amorphous Zr₃₆Al₂₆La₂₆Ti₁₂ oxide", "nominal_atomic_percent": {"Al": 9.49, "La": 9.49, "O": 63.5, "Ti": 4.38, "Zr": 13.14}, "how_its_cells_were_made": "The learned potential PET-MAD-S 1.6 cooled 6 melts of about 100 atoms (starting temperature 4000 to 4400 K) at 87 to 96 K/ps, with its pressure corrected to DFT's, to 45% of their starting temperature, and then to 300 K in a few ps. VASP, in r²SCAN+rVV10 without spin, then relaxed each glass's atoms and volume at 0 K. Springs kept the hot anions from pairing. So fast a quench leaves more disorder than a real glass has, and the composition may really crystallise or unmix.", "cells": 6, "density": {"method": "The volume that VASP's r²SCAN+rVV10 gave after the learned potential's quench.", "known_error": "It was 4% from the measured density (root mean square) in 45 oxide glasses and dense films.", "g_per_cm3": 5.04}, "thermal_conductivity": {"method": "Calculated by the harmonic theory of Allen and Feldman, in r²SCAN+rVV10 without spin, by our plane-wave PAW DFT code. That relaxed each cell's atoms again at its volume, to 0.003 eV/Å, and found its force constants by perturbation theory, at 500 eV and Γ. They were interpolated to 4×4×4 wavevectors, with the long-ranged forces of the Born charges. A mode's diffusivity sums its couplings to the others by the heat flux, and we gave that sum's delta function a Gaussian's standard deviation of 1.1 to 1.2 meV, which is four spacings of the lower half of the modes. The modes have Bose–Einstein statistics, and the structure is frozen at every temperature. Anharmonicity, the long free paths of sound waves, any electrons' heat and a film's interfaces are left out.", "known_error": "It usually reads low, and it failed its check on films. For about 55 bulk oxide glasses at room temperature, it gave a median 0.8 of the measured value, and 0.65 to 1.1 for eight in ten. About a quarter of those were measured as diffusivities, which we multiplied by our own heat capacities. For 19 oxide and nitride films the median was 0.8 too, but that range was 0.5 to 1.6, and it predicted the changes between one laboratory's films no better than assuming none. In–Zn and In–Ga–Zn oxides read 0.45 to 0.75, and no oxide of Hf or Zr could be checked. Other temperatures are nearly unchecked, and the cold values can be much lower still, as Si₃N₄'s was at 100 K.", "numerical_tests": "In tests on three to fourteen oxide cells each, other k-points, a higher cutoff or HSE06 moved the value at 300 K by under 2%. Twice the atoms moved Al₂O₃'s by 2%, and SiO₂'s by −1 ± 8%. VASP's force constants, with our own sum, agreed within 3% in two cells.", "cautions": ["Some of these results are doubtful; see the notes after them."], "at_300_k_w_per_m_k": 0.887, "its_standard_error_over_the_cells": 0.02, "by_cell_at_300_k_w_per_m_k": {"1": 0.931, "2": 0.943, "3": 0.838, "4": 0.875, "5": 0.897, "6": 0.837}, "thermal_diffusivity_at_300_k_mm2_per_s": 0.377, "by_temperature_w_per_m_k": {"100 K": 0.42, "150 K": 0.597, "200 K": 0.727, "250 K": 0.82, "300 K": 0.887, "400 K": 0.971, "500 K": 1.02, "600 K": 1.05}, "notes_on_the_results": {"cautions": ["In cell 2, some interpolated modes away from Γ are imaginary, and are left out."]}}, "minimum_thermal_conductivity": {"method": "Cahill and Pohl's formula, for comparison, with the speeds of sound from Voigt's averages of VASP's r²SCAN+rVV10 elastic constants. For those a learned potential proposed how the ions follow a strain.", "known_error": "For about 75 oxides and nitrides, the value at 300 K was a median 1.0 times the measured one, and 0.7 to 1.6 for eight in ten. Such cells' Young's moduli average about a fifth under the measured ones, so the speeds are probably a tenth low.", "longitudinal_and_transverse_speeds_km_per_s": [5.48, 2.84], "at_300_k_w_per_m_k": 0.98, "at_high_temperature_w_per_m_k": 1.1}, "thermodynamics": {"method": "Our harmonic sums over the same r²SCAN+rVV10 modes of our DFT code, at constant volume.", "known_error": "They weren't checked against measurements. They leave out anharmonicity, expansion, the glass transition and the configurational entropy.", "heat_capacity_j_per_g_k": {"100 K": 0.187, "150 K": 0.286, "200 K": 0.365, "250 K": 0.423, "300 K": 0.466, "400 K": 0.522, "500 K": 0.554, "600 K": 0.573}, "vibrational_entropy_at_300_k_j_per_k_and_mole_of_atoms": 19.3, "zero_point_energy_mev_per_atom": 69.9}, "vibrations": {"method": "Our sums over the same harmonic r²SCAN+rVV10 modes and Allen–Feldman diffusivities of our DFT code, with the cells pooled. A participation ratio is 1 where all atoms share a mode's energy equally.", "known_error": "They weren't checked against measurements. In four cells of various glasses, VASP's wavenumbers agreed within about 5 cm⁻¹ (root mean square). So small a cell describes the lowest band poorly, and overstates a localised mode's participation ratio.", "columns": ["per cent of the modes", "their mean diffusivity in mm²/s", "per cent of the conductivity at 300 K", "their mean participation ratio at Γ", "per cent of the infrared intensity at Γ, by the Born charges of every cell"], "by_wavenumber_per_cm": {"0 to 50": [1.6, 0.877, 5.0, 0.15, 0.2], "50 to 100": [6.7, 0.527, 12.4, 0.19, 1.2], "100 to 150": [8.6, 0.446, 13.2, 0.28, 2.8], "150 to 200": [8.8, 0.406, 11.9, 0.4, 4.7], "200 to 250": [8.5, 0.372, 10.2, 0.43, 6.9], "250 to 300": [8.5, 0.354, 9.2, 0.44, 7.4], "300 to 350": [7.8, 0.336, 7.6, 0.42, 9.8], "350 to 400": [7.5, 0.329, 6.8, 0.39, 11.3], "400 to 450": [7.1, 0.323, 5.8, 0.4, 10.4], "450 to 500": [6.5, 0.315, 4.8, 0.37, 8.8], "500 to 550": [5.7, 0.299, 3.7, 0.33, 8.3], "550 to 600": [4.5, 0.312, 2.7, 0.3, 6.5], "600 to 650": [3.9, 0.316, 2.2, 0.28, 5.6], "650 to 700": [3.9, 0.272, 1.7, 0.26, 4.7], "700 to 750": [3.5, 0.257, 1.3, 0.22, 4.0], "750 to 800": [2.9, 0.22, 0.8, 0.17, 3.0], "800 to 850": [2.2, 0.192, 0.5, 0.13, 2.6], "850 to 900": [1.3, 0.146, 0.2, 0.07, 1.7], "900 to 950": [0.3, 0.049, 0.0, 0.02, 0.2], "950 to 1000": [0.1, 0.012, 0.0, 0.02, 0.1]}}, "dielectric_response": {"method": "Perturbation theory in r²SCAN+rVV10 by our DFT code, on a shifted 2×2×2 mesh, with the ions' part from the harmonic modes at Γ. One soft mode can dominate that part in a cell, so these are medians over every cell.", "known_error": "These weren't themselves checked against measurements. In 356 oxide cells both constants were a median 2% above those of a method in VASP, whose static constant erred by about 25% against measured oxides. That one was 1.6 to 1.8 times too high for five of nine films with much La or Zr, and only 0.4 to 0.6 of the four highest measured constants, those of Nb₂O₅, SrTa₂O₆, LaLuO₃ and a bismuth borate.", "electronic_dielectric_constant": 4.14, "static_dielectric_constant": 20.0, "mean_born_charges_e": {"Al": 2.9, "La": 4.21, "O": -2.4, "Ti": 4.48, "Zr": 4.88}}, "run_times": ["r²SCAN+rVV10 relaxation, perturbation theory with a field and Allen–Feldman sums in our DFT code, 6 runs (96 to 101 atoms): 502 to 718 s each on 16 vCPUs (AMD EPYC)."]}